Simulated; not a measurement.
{"fragment": "SiHCl", "formula": "SiHCl", "face": "HfSi(210)", "about": "Part of a network of reactions for the thermal atomic layer deposition of HfSi on itself. The slab was cut from the crystal at rev-vdW-DF2's lattice (a = 6.878, b = 3.778, c = 5.234 Å), and is 6.0 Å thick, with its lowest 42% of atoms held and Si outermost. In rev-vdW-DF2 it had the lowest surface energy of 39 endings of 9 low-index faces that aren't polar, each in its smallest cell, at chemical potentials midway between those of the film's equilibria with its two neighbouring solids. In rev-vdW-DF2's tests of this slab with Cl, CO and an adatom, a finer k-mesh than the energies' moved an energy of adsorption by up to 0.004 eV (0.2%), a wider cell (where the site was the same) by 0.009 eV (0.5%), and more held layers by 0.07 eV (4.1%), where the percentages are of those energies' mean size.", "method": "Plane-wave PAW DFT. rev-vdW-DF2 made the structures and vibrations, from starts that learned potentials proposed, and r²SCAN+rVV10, optB88-vdW and RPBE are single points on those structures. optB88-vdW is close kin to rev-vdW-DF2, so their agreement shows little, and RPBE has no dispersion, so it binds large fragments too weakly. A star marks what is adsorbed. Each fragment is alone in its cell on a clean face, where a film that grows is crowded and rough. Energies are electronic, with no zero-point energy unless they say so. The slab is Hf24Si24, with its lowest 20 atoms held, in a cell of 1.07 nm² by 22.5 Å, with a dipole correction. Its k-mesh is 2×2 shifted for structures and 3×3 for energies, which are extrapolated from a Gaussian smearing of 0.2 eV. Each energy had a search for lower electronic states. rev-vdW-DF2's also tested for a magnet, and the other methods have spin only where it found one. Free molecules and solids were relaxed in rev-vdW-DF2 too, in cells and meshes of their own, and each method has one cutoff for them and the slab. Atoms count as bonded within 1.22 times the sum of their covalent radii plus 0.1 Å, and hollows of different stacking aren't told apart. Wavenumbers are with the slab held still, so by the reduced mass the stretch of a bond to one of its atoms is too low, by up to about half where that atom is much the lighter.", "search": "The learned potential PET-MAD relaxed 40 starts, which were made by docking it at random sites. It then tried 16 changes to the lowest. Another learned potential relaxed 96 more starts. DFT relaxed 4 of the proposed structures.", "known_errors": ["Against 9 binding energies of H, O and small molecules on Ru, Rh and Ir, derived from measurements, the mean absolute error was 0.33 eV (29% of the mean size) in rev-vdW-DF2, 0.49 (43%) in r²SCAN+rVV10, 0.33 (29%) in optB88-vdW and 0.29 (25%) in RPBE. In rev-vdW-DF2, all of them were too strong. RPBE's error is mostly that of NH₃ and two alkanes, which it binds too weakly or not at all. In rev-vdW-DF2, 7 differences between them of over 0.2 eV (0.61 on average) were 25% off, and 100% had the right sign. So rev-vdW-DF2 missed our pass mark (0.2 eV and 25%, with differences under 50% off and 85% right in sign). Trends between faces are barely tested. No measured case had a halogen, a precursor or a large ligand, or was on Mo or a compound.", "A random 75 early fragments were searched again, about three times as hard and from another seed. In rev-vdW-DF2 that found a state over 0.1 eV lower (3% of a mean formation energy) in 6 of them, by at most 0.8 eV. The larger ones among them had had about 50 to 65 starts on PET-MAD, where later ones have 112."], "first_starts_that_became_something_else_on_PET-MAD": {"SiH* + Cl*": 6}, "formation_energy_eV": {"reaction": "SiH4(g) + HCl(g) → SiHCl* + 2 H2(g)", "rev-vdW-DF2": -1.82, "r²SCAN+rVV10": -1.81, "optB88-vdW": -1.79, "RPBE": -1.1, "range": "0.72 eV, 44% of their mean size (0.03 eV without RPBE)", "signs": "agree"}, "in_rev-vdW-DF2": {"bonded": "Si to 2 Hf and 1 Si; Cl to 1 Hf", "bonds_to_the_slab_Å": {"Si1–Si(s)": [2.45], "Si1–Hf(s)": [2.61, 3.1], "Cl3–Hf(s)": [2.57]}, "own_bonds_Å": {"Si1–H2": 1.5, "Si1–Cl3": 2.33}, "bader_charge_e": -0.53, "bader_charges_e": {"Si1": 0.77, "H2": -0.61, "Cl3": -0.7}, "work_function_eV": {"clean": 4.4, "with_it": 4.48}, "d_band_centre_of_the_bonded_atoms_when_clean_eV": 1.42, "largest_move_of_a_slab_atom_Å": 0.19, "wavenumbers_cm-1": "76 99 178 206 258 292 418 687 2077", "poses_and_their_eV_above_it_on_the_structures_mesh": [["Si to 2 Hf and 1 Si; Cl to 1 Hf", 0.0], ["Si to 2 Hf and 1 Si; Cl to 1 Hf", 0.04], ["Si to 2 Hf and 1 Si; Cl to 1 Hf", 0.16], ["Si to 2 Hf and 1 Si; H to 1 Hf", 0.26]], "structure_Å": "Si1 0.00 0.00 1.51; H2 0.89 -0.03 2.73; Cl3 -1.27 -1.80 2.25; Hf(s) -0.49 0.98 -0.85; Hf(s) -1.12 -2.28 -0.27; Si(s) 1.42 -1.28 -0.03"}, "run_times": ["a search for a fragment's poses with the learned potential PET-MAD (51 atoms): 113 s on 16 vCPUs (Intel Xeon).", "relaxations with a learned potential, and not DFT (51 atoms): 10 s on one shared H100.", "rev-vdW-DF2 relaxation of a slab, 5 runs (48 to 51 atoms): 69 to 208 s each on 16 vCPUs (AMD EPYC, Intel Xeon).", "rev-vdW-DF2 single point on a slab, with a search for lower electronic states, 3 runs (48 to 51 atoms): 25 to 248 s each on 16 vCPUs (Intel Xeon).", "r²SCAN+rVV10 single point on a slab, with a search for lower electronic states, 2 runs (48 to 51 atoms): 90 to 292 s each on 16 vCPUs (AMD EPYC, Intel Xeon).", "optB88-vdW single point on a slab, with a search for lower electronic states, 2 runs (48 to 51 atoms): 50 to 65 s each on 16 vCPUs (AMD EPYC).", "RPBE single point on a slab, with a search for lower electronic states, 2 runs (48 to 51 atoms): 24 to 37 s each on 16 vCPUs (AMD EPYC).", "rev-vdW-DF2 force constants of an adsorbate by finite differences in the DFT code (51 atoms): 238 s on 16 vCPUs (AMD EPYC)."]}